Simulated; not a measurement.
{"formula": "Sc5Co2Ni", "space_group": "I4/mcm", "property": "electric field gradients and quadrupole couplings", "method": {"name": "r²SCAN", "program": "our DFT code", "known_error": "In our tests on 74 crystals, none a known magnet or with a U, 83 quadrupole couplings lay typically 10% from the measured ones, but small ones can be far off, and in four salts with nearly degenerate d orbitals Fe's Mössbauer splittings were mostly 1.6 to 3 times too large."}, "notes": ["The gradients are for atoms at rest. Vzz is the tensor's principal value of largest size. A coupling is the size of eQVzz/h, for the isotope's tabulated quadrupole moment Q (Stone, IAEA, INDC(NDS)-0833, 2021). A site's number counts its element's sites in the structure's order.", "The gradient at Ni is less sure than the known error says. In our repeats of gradients over 0.3 × 10²¹ V/m² that passed our other checks, our DFT code's and VASP's sizes differed by over a quarter at 17 of 48 sites of Ni and 12 of 44 of Ir, against 4% of all others.", "The gradients are those of the magnetic state, whose order, uneven filling of the orbitals or slight distortion can give a site a gradient or an asymmetry that the structure's symmetry forbids. Where it makes a site's atoms differ, the largest is given. An NQR line leaves out the hyperfine field of that order, which would split it.", "The remaining notes are on the crystal's structure and ground state.", "r²SCAN puts the magnetic metals Cr, Fe and Co too low in energy beside many of their compounds, so one that has been made can seem unstable, most of all where that element is among its competing phases.", "r²SCAN can give a metal moments that are too large, or that the real one lacks, and can choose the wrong order."], "caution": "Some of these results are doubtful; see the notes after them.", "structure": {"cell": {"a": 6.575, "c": 13.462}, "sites": [["Sc", "4c", 0, 0, 0], ["Sc", "16l", 0.1779, 0.6779, 0.1449], ["Co", "8h", 0.3837, 0.8837, 0], ["Ni", "4a", 0, 0, 0.25]], "relaxed_in": "r²SCAN", "starting_structure": "a calculated one from the Alexandria database"}, "values": {"sites": {"Sc1": {"Vzz_1e21_V_per_m2": 3.58, "asymmetry": 0.0, "Vzz_axis": "along c", "isotope": "45Sc", "quadrupole_coupling_size_MHz": 19.1, "highest_NQR_line_MHz": 4.09}, "Sc2": {"Vzz_1e21_V_per_m2": 1.19, "asymmetry": 0.57, "Vzz_axis": "at 40° to its shortest bond (to Co)", "isotope": "45Sc", "quadrupole_coupling_size_MHz": 6.33, "highest_NQR_line_MHz": 1.31}, "Co": {"Vzz_1e21_V_per_m2": 2.01, "asymmetry": 0.5, "isotope": "59Co", "quadrupole_coupling_size_MHz": 20.4, "highest_NQR_line_MHz": 4.26}, "Ni": {"Vzz_1e21_V_per_m2": -0.49, "asymmetry": 0.0, "isotope": "61Ni", "quadrupole_coupling_size_MHz": 1.92, "highest_NQR_line_MHz": 0.961}}}, "ground_state": {"method": "r²SCAN", "program": "our DFT code", "energy_above_hull_meV_per_atom": 75, "magnetic_order": "ferrimagnetic"}, "notes_on_the_results": {"notes": ["At Co and Ni, a coarser mesh of k-points may change the gradient by up to a quarter, or by 0.04 × 10²¹ V/m² where it is small."]}, "run_times": {"this_property": ["Our DFT code, r²SCAN single point with electric field gradients, 2 runs (16 atoms, spin-polarised): 3.1 min (392 k-points) and 25 min (800 k-points) on 16 vCPUs (AMD EPYC)."]}}